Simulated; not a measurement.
{"formula": "RhPt12Ga3", "space_group": "P4/mmm", "property": "magnetic ground state among collinear orders", "method": {"name": "r²SCAN", "program": "dft", "known_error": "On metals with no moment on V to Ni or in an f shell in our tests, it told rightly whether a magnet has a net moment or is an antiferromagnet in 4 of 7, gave moments to 7 of 18 that have no magnetic order, and made weak magnets' moments several times too large. Its competing phases and elements may have used any of our builds. Put on one zero, their energies agreed within 0.13 meV per atom in nine of ten, but about one magnetic run in fifty ended in another state."}, "notes": ["The moments are spins alone, and a site's is that within a sphere whose radius is about 0.4 of its atom's shortest bond.", "A label such as Pt1 counts that element's sites, in the structure's order.", "The values with spin–orbit coupling rest on a further run, with no atom moved and the spins started along c. All the others leave it out.", "The magnetic orders were compared without spin–orbit coupling, which is strong on Rh, and can change which is lowest.", "r²SCAN can give a metal moments that are too large, or that the real one lacks, and can choose the wrong order."], "caution": "Some of these results are doubtful; see the notes after them.", "values": {"magnetic_order": "ferromagnetic", "kind_of_order_is_decided_in_this_method": true, "net_moment_μB_per_formula_unit": 2.23, "magnetisation_T": 0.11, "site_moments_μB": {"Rh": 1.0, "Pt1": 0.22, "Pt3": 0.06, "Pt4": 0.21}, "spin_polarisation_at_fermi_level_percent": -14, "with_spin_orbit": {"sizes_of_spin_moments_μB": {"Rh": 0.77, "Pt": {"from": 0.0, "to": 0.15}}, "net_spin_moment_μB_per_formula_unit": 1.56}, "without_it_on_the_same_k_points": {"sizes_of_spin_moments_μB": {"Rh": 0.94, "Pt": {"from": 0.01, "to": 0.2}}, "net_spin_moment_μB_per_formula_unit": 2.03}, "list_of_orders": [{"order": "parallel spins", "energy_meV_per_magnetic_atom": 0}, {"order": "spins opposed in all of the Rh–Rh pairs at 3.92 Å and none at 15.59 Å", "energy_meV_per_magnetic_atom": 2.2}, {"order": "spins opposed in all of the Rh–Rh pairs at 3.92 Å and all at 15.59 Å", "energy_meV_per_magnetic_atom": 2.4}, {"order": "spins opposed in none of the Rh–Rh pairs at 3.92 Å and all at 15.59 Å", "energy_meV_per_magnetic_atom": 3.1}]}, "structure": {"cell": {"a": 3.919, "c": 15.587}, "sites": [["Rh", "1a", 0, 0, 0], ["Pt", "1c", 0.5, 0.5, 0], ["Pt", "1d", 0.5, 0.5, 0.5], ["Pt", "2h", 0.5, 0.5, 0.2499], ["Pt", "4i", 0, 0.5, 0.1257], ["Pt", "4i", 0, 0.5, 0.3748], ["Ga", "1b", 0, 0, 0.5], ["Ga", "2g", 0, 0, 0.2519]], "relaxed_in": "r²SCAN", "starting_structure": "a calculated one from the Alexandria database"}, "ground_state": {"method": "r²SCAN", "program": "dft", "energy_above_hull_meV_per_atom": 32}, "notes_on_the_results": {"notes": ["By their coarse meshes of k-points, the list's energies can be several meV off.", "The polarisation is averaged over about 0.1 eV, and is negative since it favours the minority spin.", "This is the lowest state found from eight collinear starts. The list's distances and energies, per Rh, are from rougher runs with fewer k-points, on the structure relaxed from parallel spins. With the two compared states relaxed and with the full k-points, the best other state lies 6.9 meV per Rh higher. The list leaves out further states, from +16.3 up."]}}